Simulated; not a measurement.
{"formula": "LaZrO2N", "space_group": "Pnma", "property": "Bader charges", "method": {"name": "r²SCAN, with Bader's analysis of the density", "program": "our DFT code", "known_error": "In our tests on over 100 crystals, our DFT code's and VASP's mean charges of an element differed by 0.01 e in the median, and by about 0.3 e at most, in perchlorates, where our DFT code's match a calculation with all the electrons."}, "notes": ["A Bader charge is not an oxidation state: in a salt it's usually smaller, and in an alloy it also counts how the atoms share the space.", "Our own script averages the atoms' charges, and gives any maximum of the density on a bond between two like atoms of a non-metal or metalloid to those atoms.", "The remaining notes are on the crystal's structure and ground state.", "The gap in r²SCAN is typically 20 to 30% too narrow, by our tests."], "structure": {"cell": {"a": 5.777, "b": 8.49, "c": 5.742}, "sites": [["La", "4c", 0.0314, 0.25, 0.4888], ["Zr", "4a", 0, 0, 0], ["O", "8d", 0.1828, 0.5325, 0.3174], ["N", "4c", 0.4743, 0.25, 0.4267]], "relaxed_in": "r²SCAN", "starting_structure": "a calculated one from the Materials Project"}, "values": {"mean_charges_e": {"La": 2.03, "Zr": 2.53, "O": -1.4, "N": -1.77}, "mean_basin_volumes_Å3": {"La": 18.7, "Zr": 10.2, "O": 13.2, "N": 15.2}}, "ground_state": {"method": "r²SCAN", "program": "our DFT code", "energy_above_hull_meV_per_atom": 19, "magnetic_order": "none"}, "run_times": {"this_property": ["Our DFT code, r²SCAN single point with Bader charges (20 atoms, 150 k-points): 32 s on 4 vCPUs (AMD EPYC)."]}}